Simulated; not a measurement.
{"formula": "Sc2TaNbC4", "space_group": "P2/m", "property": "plasma frequency and Fermi velocity", "method": {"name": "r²SCAN", "program": "The DFT code and BoltzTraP2 26.3.1", "known_error": "In our tests on 28 metals, its plasma frequencies missed the measured ones by 13% in the median and were mostly too high, most of all in the magnets Fe and FeSn, at 1.7 and 2.6 times the measured."}, "notes": ["BoltzTraP2 interpolated the bands from 1584 irreducible k-points. The sums over the Fermi surface are at 300 K, without spin–orbit coupling. The plasma frequency is Drude's, unscreened. All electrons are taken to have one mean free path λ, which isn't calculated. Correlations that make electrons heavier are left out."], "values": {"plasma_frequency_eV": 3.33, "rms_fermi_velocity_1e5_m_per_s": 6.25, "resistivity_times_mean_free_path_1e-16_ohm_m2": 28.7, "lowest_plasma_frequency_eV": 3.2, "highest_plasma_frequency_eV": 3.46, "resistivity_times_mean_free_path_along_best_axis_1e-16_ohm_m2": 25.4, "resistivity_times_mean_free_path_along_worst_axis_1e-16_ohm_m2": 31.8}, "structure": {"cell": {"a": 5.539, "b": 3.198, "c": 5.613, "beta": 109.24}, "sites": [["Sc", "1a", 0, 0, 0], ["Sc", "1e", 0.5, 0.5, 0], ["Ta", "1f", 0, 0.5, 0.5], ["Nb", "1g", 0.5, 0, 0.5], ["C", "2m", 0.2436, 0, 0.7343], ["C", "2n", 0.2538, 0.5, 0.2649]], "relaxed_in": "r²SCAN", "starting_structure": "a calculated one from the Alexandria database"}, "ground_state": {"method": "r²SCAN", "program": "dft", "energy_above_hull_meV_per_atom": 1, "magnetic_order": "none"}, "notes_on_the_results": {"notes": ["The plasma frequency is 3.46 eV at 14° from [10−1], 3.32 along b and 3.20 at 14° from [101], with a root mean square of 3.33. On their own k-mesh, these sums have 0.13 states per eV and atom at the Fermi level.", "The resistivity times λ is 25.4 × 10⁻¹⁶ Ω m² at 11° from [10−1], 29.7 along b and 31.8 at 10° from [101], with a harmonic mean of 28.7."]}, "run_times": {"this_property": ["r²SCAN single point with band energies, 5 runs (8 atoms, 432 k-points): from 8 s (bands at 225 k-points) to 18 s (bands at 1,584 k-points) on 16 vCPUs (AMD EPYC), summing to 60 s.", "BoltzTraP2, band interpolation and Boltzmann transport, 3 runs (8 atoms, 6 bands): from 9 s (225 irreducible k-points) to 20 s (1,584 irreducible k-points) on 4 vCPUs (AMD EPYC), summing to 40 s.", "Together these used 19 vCPU-minutes."]}}